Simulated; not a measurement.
{"formula": "NaMnIBr2", "space_group": "P2_1/m", "property": "refractive index and optical absorption", "method": {"name": "r²SCAN+U+rVV10 by independent particles, moved to HSE06's gap, without excitons, local fields, phonons or spin–orbit coupling", "program": "dft", "known_error": "We have no test on magnets, and in our tests on 54 other crystals with direct gaps over 1.2 eV, it missed the refractive index measured below the gap by 3% on average."}, "notes": ["In a magnet one shift for all transitions is crude, and those within an ion's own shell, which colour many such crystals, are missing. If p, d or f levels of I form a band edge, spin–orbit coupling mixes them, which can shrink the spread between polarisations.", "Spin–orbit coupling, which is left out, narrows the band gap by an estimated 0.10 eV, and may move the onsets by as much.", "The onsets share the error of HSE06's gap. We have no test on such magnets, and in our tests on 44 magnetic insulators of 3d metals HSE06 missed the measured gap by 0.7 eV on average.", "The remaining notes are on the crystal's structure and ground state.", "In our tests on five chlorides and bromides, the gap in r²SCAN with a U was up to 1.5 eV too narrow.", "With spin–orbit coupling a gap in r²SCAN+U+rVV10 is usually too narrow, so it needn't be nearer the real one than the gap without.", "r²SCAN+U+rVV10 can choose the wrong magnetic order, or give one to a crystal that really has none."], "caution": "The crystal's structure or ground state is in some doubt; see the notes after the results.", "structure": {"cell": {"a": 7.373, "b": 4.139, "c": 10.355, "beta": 106.24}, "sites": [["Na", "2e", 0.2038, 0.25, 0.4691], ["Mn", "2e", 0.359, 0.25, 0.8444], ["I", "2e", 0.4757, 0.75, 0.6772], ["Br", "2e", 0.0148, 0.25, 0.6858], ["Br", "2e", 0.7154, 0.25, 0.0072]], "relaxed_in": "r²SCAN+U+rVV10 (U = 1.7 eV on Mn)", "starting_structure": "a calculated one from the Alexandria database"}, "values": {"refractive_index_at_long_wavelengths": 1.89, "electronic_permittivity": 3.57, "refractive_index_at_589_nm": 1.94, "refractive_index_at_589_nm_by_polarisation": {"at 4° from a": 1.91, "nearly perpendicular to the ab plane": 1.95, "along b": 1.97}, "birefringence_at_long_wavelengths": 0.048, "birefringence_at_589_nm": 0.058, "abbe_number": 25, "onset_of_direct_absorption_at_1_per_μm_eV": 4.56, "onset_above_band_gap_eV": 0.72, "onset_of_direct_absorption_at_10_per_μm_eV": 5.03, "direct_absorption_at_589_nm_per_μm": 0, "efficiency_of_an_ideal_solar_cell_0.5_μm_thick_by_direct_absorption_percent": 0.0}, "ground_state": {"method": "r²SCAN+U+rVV10", "program": "dft", "energy_above_hull_meV_per_atom": 46, "magnetic_order": "ferromagnetic", "kind_of_order_is_decided_in_this_method": false}, "notes_on_the_results": {"notes": ["Every transition is moved up by 0.55 eV, which makes the least direct gap 4.33 eV, as in HSE06. The band gap in HSE06 is 3.84 eV, and without a phonon or the flip of a spin nothing is absorbed between the two.", "The transition across r²SCAN+U+rVV10's least direct gap, at Γ, is allowed: its Kane energy 2|p|²/m is 1.12 eV, as a mean over polarisations.", "Some polarisation reaches 1 per μm at 4.46 eV, and at 4.92 eV all of them do, a spread of 0.46 eV. The first polarisation lies along b and the last nearly perpendicular to the bc plane, 90° apart.", "Up to 11 eV, the mean ε₂, smoothed by 0.1 eV, has peaks of 4.9 at 7.4 eV and 5.5 at 8.3 eV.", "The remaining notes are on the crystal's structure and ground state.", "The crystal's relaxation moved far from the starting structure.", "The magnetic order is undecided, since an order that lay near or below parallel spins in rougher runs has no final run on this structure.", "The gap depends on the magnetic order: on the k-points of the final runs in r²SCAN+U+rVV10, an order with opposed spins at +0.8 meV per Mn has a gap about 0.4 eV wider than the given order's."]}, "run_times": {"this_property": ["HSE06 single point with band energies (10 atoms, 24 k-points, bands at 6 k-points, spin-polarised): 82 s on 16 vCPUs (Intel Xeon).", "r²SCAN+U+rVV10 single point with independent-particle optics (10 atoms, 120 k-points, 60-point k-mesh for the optics, 124 bands, k·p interpolation between the k-points, spin-polarised): 81 s on 16 vCPUs (Intel Xeon).", "r²SCAN+U+rVV10 single point with independent-particle optics (10 atoms, 120 k-points, 1 k-point for the optics, 36 empty bands, spin-polarised): 92 s on 16 vCPUs (Intel Xeon).", "Together these used 68 vCPU-minutes."]}}